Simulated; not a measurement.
{"formula": "Zr8Al", "space_group": "I4/mmm", "property": "orbital make-up of the electronic states", "method": {"name": "r²SCAN, with Löwdin's projections of the states", "program": "our DFT code", "known_error": "In our tests on 61 crystals, our DFT code and VASP agreed within 0.05 eV on a centre and 1 point on a share nine times in ten, but another choice of orbitals often changes a share by 10 to 60% of itself, and typically moves a centre by 0.1 eV, or by 0.3 for an early metal's d and 0.7 for a metal's p."}, "notes": ["Our DFT code projects the states on free atoms' orbitals, made orthogonal by Löwdin's method, and our own script averages over energy, so counts and shares are approximate.", "A shell's centre is the mean energy of the middle 80% of its filled states, over all its element's atoms, and its marks are the means around their 10% and 90% points. Its count includes its share of the bonds, so a formally empty shell has one too.", "Energies are from the Fermi level, and states are counted down to −17 eV. A shell may have gaps between its marks, so its centre is a mean and needn't be a level. Weight in a distant band can pull a mark far out, and the centre too.", "Densities of states are of both spins, and are converged to about 5%, except beside narrow peaks and in dips. Those at the Fermi level are averaged over about 0.1 eV, so beside a steep edge they take in its tail.", "The rest of the states lies in shells that aren't named, such as most elements' outer s, or in no orbital, as between the atoms. Most metals' empty p shells aren't projected on, so their neighbours' counts and shares take in part of that weight."], "structure": {"cell": {"a": 9.642, "c": 4.327}, "sites": [["Zr", "8h", 0.3383, 0.3383, 0], ["Zr", "8i", 0.3308, 0, 0], ["Al", "2a", 0, 0, 0]], "relaxed_in": "r²SCAN", "starting_structure": "a calculated one from the Alexandria database"}, "values": {"filled_shells": {"Zr 4d": {"electrons_per_atom": 3.1, "centre_eV": -1.36, "lower_mark_eV": -2.8, "upper_mark_eV": -0.3}, "Al 3p": {"electrons_per_atom": 2.5, "centre_eV": -2.05, "lower_mark_eV": -3.7, "upper_mark_eV": -0.4}}, "states_at_the_fermi_level_per_eV_per_atom": 0.92, "mean_states_per_eV_per_atom_in_ranges_from_the_fermi_level": {"−1.5 to 0 eV": 1.17, "−0.3 to 0 eV": 1.14, "0 to 0.3 eV": 1.01, "0 to 1.5 eV": 1.07}, "shares_at_the_fermi_level_percent": {"Zr 4d": 86, "Al 3p": 4, "the rest": 11}, "states_at_the_fermi_level_per_eV_per_atom_of_its_element": {"Zr 4d": 0.89, "Al 3p": 0.29}}, "ground_state": {"method": "r²SCAN", "program": "our DFT code", "energy_above_hull_meV_per_atom": 47, "magnetic_order": "none"}, "notes_on_the_results": {"notes": ["Within 1.5 eV of the Fermi level the density of states, per eV and atom and averaged over about 0.1 eV, is highest (1.45) at −0.55 eV. It stays above half of that from −2.53 to +1.33 eV, which reaches beyond those 1.5 eV. Within 1.5 eV of the Fermi level it is lowest (0.60) at +1.45 eV."]}, "run_times": {"this_property": ["Our DFT code, r²SCAN single point with density of states (9 atoms, 9×9×9 k-mesh, 17×17×17 k-mesh for the density of states): 29 s on 16 vCPUs (AMD EPYC)."]}}